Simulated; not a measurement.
{"formula": "Nb4PtC2", "space_group": "Cmcm", "property": "orbital make-up of the electronic states", "method": {"name": "r²SCAN, with Löwdin's projections of the states", "program": "our DFT code", "known_error": "In our tests on 61 crystals, our DFT code and VASP agreed within 0.05 eV on a centre and 1 point on a share nine times in ten, but another choice of orbitals often changes a share by 10 to 60% of itself, and typically moves a centre by 0.1 eV, or by 0.3 for an early metal's d and 0.7 for a metal's p."}, "notes": ["Our DFT code projects the states on free atoms' orbitals, made orthogonal by Löwdin's method, and our own script averages over energy, so counts and shares are approximate.", "A shell's centre is the mean energy of the middle 80% of its filled states, over all its element's atoms, and its marks are the means around their 10% and 90% points. Its count includes its share of the bonds, so a formally empty shell has one too.", "Energies are from the Fermi level, and states are counted down to −12 eV, or −17 for Nb 4d and C 2p. A shell may have gaps between its marks, so its centre is a mean and needn't be a level. Weight in a distant band can pull a mark far out, and the centre too.", "Densities of states are of both spins, and are converged to about 5%, except beside narrow peaks and in dips. Those at the Fermi level are averaged over about 0.1 eV, so beside a steep edge they take in its tail.", "The rest of the states lies in shells that aren't named, such as most elements' outer s, or in no orbital, as between the atoms. Most metals' empty p shells aren't projected on, so their neighbours' counts and shares take in part of that weight.", "These states are calculated without spin–orbit coupling, which would split Pt 5d."], "values": {"filled_shells": {"Nb 4d": {"electrons_per_atom": 4.0, "centre_eV": -3.19, "lower_mark_eV": -7.2, "upper_mark_eV": -0.7}, "Pt 5d": {"electrons_per_atom": 8.8, "centre_eV": -4.21, "lower_mark_eV": -5.4, "upper_mark_eV": -2.0}, "C 2p": {"electrons_per_atom": 3.2, "centre_eV": -4.28, "lower_mark_eV": -6.0, "upper_mark_eV": -2.6}}, "states_at_the_fermi_level_per_eV_per_atom": 0.43, "mean_states_per_eV_per_atom_in_ranges_from_the_fermi_level": {"−1.5 to 0 eV": 0.53, "−0.3 to 0 eV": 0.46, "0 to 0.3 eV": 0.4, "0 to 1.5 eV": 0.57}, "shares_at_the_fermi_level_percent": {"Nb 4d": 75, "Pt 5d": 12, "C 2p": 6, "the rest": 8}, "states_at_the_fermi_level_per_eV_per_atom_of_its_element": {"Nb 4d": 0.56, "Pt 5d": 0.35, "C 2p": 0.083}}, "structure": {"cell": {"a": 3.252, "b": 10.771, "c": 11.357}, "sites": [["Nb", "4a", 0, 0, 0], ["Nb", "4c", 0, 0.416, 0.25], ["Nb", "8f", 0, 0.2599, 0.6036], ["Pt", "4c", 0, 0.1094, 0.25], ["C", "8f", 0, 0.3672, 0.0616]], "relaxed_in": "r²SCAN", "starting_structure": "a calculated one from the Alexandria database"}, "ground_state": {"method": "r²SCAN", "program": "our DFT code", "energy_above_hull_meV_per_atom": 34, "magnetic_order": "none"}, "notes_on_the_results": {"notes": ["Within 1.5 eV of the Fermi level the density of states, per eV and atom and averaged over about 0.1 eV, is highest (0.73) at +1.35 eV. Within 1.5 eV of the Fermi level it is lowest (0.36) at +0.10 eV."]}, "run_times": {"this_property": ["Our DFT code, r²SCAN single point with density of states (14 atoms, 363 k-points, 2,646-point k-mesh for the density of states): 89 s on 16 vCPUs (Intel Xeon)."]}}